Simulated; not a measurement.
{"formula": "C", "crystal": "diamond", "space_group": "Fd-3m", "property": "how much a point defect lowers the lattice thermal conductivity", "of": {"defect": "H between the atoms", "charge": 1, "unpaired_electrons": 0, "masses_amu": {"H": 1.0}, "1e20_per_cm3_as_percent_of_the_atoms": 0.056}, "method": {"programs": "VASP 6.6.1, with our own scripts for the relaxations and force constants", "steps": ["The defect's spin and starting structure were taken from a separate search of ours in VASP, among several structures.", "The aim was to relax it in r²SCAN in supercells of 64 and 216 sites, and in HSE06 and PBEsol in 64, in a uniform background charge, and to take its force constants from moving the nearby atoms by ±0.02 Å, for its scattering of phonons. The runs have a cutoff of 420 eV and one k-point, away from Γ, but for r²SCAN's relaxation in the small supercell, which has 4 symmetric ones."], "sites_in_the_supercells": {"small": 64, "large": 216}}, "no_result": "Its force constants in r²SCAN, in the small supercell, leave one distortion unstable, but relaxing along that gained under 1 meV. So either its well is too flat for these force constants to resolve, or the single k-point has softened it, and no harmonic scattering rates can be given.", "structure": {"host": {"cell_in_Å": {"r²SCAN": {"a": 3.561}, "HSE06": {"a": 3.543}, "PBEsol": {"a": 3.555}}, "sites_in_r²SCAN": [["C", "8a", 0.125, 0.125, 0.125]], "origin_choice": 2, "starting_structure": "a measured one from the Crystallography Open Database"}}, "notes": ["VASP prints its BRMIX warning once in a charged cell's first, rough run, since that starts from neutral atoms' density. That one is harmless."], "run_times": ["r²SCAN relaxation in VASP, 2 runs (65 atoms): 153 to 231 s each on 32 vCPUs (AMD EPYC, Intel Xeon).", "r²SCAN relaxation in VASP, 2 runs (65 atoms): 27 to 31 s each on 16 vCPUs (AMD EPYC).", "r²SCAN force constants in VASP (65 atoms): 1,266 s on 16 vCPUs (AMD EPYC).", "the change in the force constants, and the supercell's stability: 2 s on 4 vCPUs (AMD EPYC)."]}